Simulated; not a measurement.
{"formula": "Zn2Ti3O8", "space_group": "C2/m", "property": "effective masses", "method": {"name": "r²SCAN without spin–orbit coupling or phonons, as the bare bands' conductivity masses, averaged over each edge's carriers at 300 K", "program": "The DFT code and BoltzTraP2 26.3.1", "known_error": "In our tests against HSE06 with spin–orbit coupling, r²SCAN's mean masses were 8% off for the electrons of 12 semiconductors and 13% off for the holes of nine, which were mostly too light."}, "notes": ["A carrier's mass is the harmonic mean over directions.", "The distance to the next band is the least at one k-point, among the states within 0.1 eV of the edge.", "Coordinates of k are in the reciprocal axes of the conventional cell.", "The remaining notes are on the crystal's structure and ground state.", "The gap in r²SCAN is typically 20 to 30% too narrow, by our tests."], "caution": "The crystal's structure or ground state is in some doubt; see the notes after the results.", "structure": {"cell": {"a": 11.448, "b": 5.997, "c": 5.074, "beta": 124.07}, "sites": [["Zn", "4i", 0.3157, 0, 0.7854], ["Ti", "2a", 0, 0, 0], ["Ti", "4h", 0, 0.2661, 0.5], ["O", "4i", 0.1112, 0, 0.4728], ["O", "4i", 0.3898, 0, 0.5052], ["O", "8j", 0.1062, 0.2319, 0.9551]], "relaxed_in": "r²SCAN", "starting_structure": "a calculated one from the Materials Project"}, "values": {"electron_mass_mₑ": 1.7, "electron_masses_by_direction_mₑ": {"along b": 1.1, "at 11° from a": 1.5, "at 11° from the normal to the ab plane": 4.7}, "electron_density_of_states_mass_mₑ": 1.8, "effective_density_of_conduction_states_at_300_K_per_cm3": 6e+19, "conduction_bottom_at": "Γ", "distance_to_the_next_conduction_band_eV": 0.47, "hole_mass_mₑ": 2.3, "hole_masses_by_direction_mₑ": {"at 15° from a": 1.3, "at 15° from the normal to the ab plane": 2.5, "along b": 6.0}, "hole_density_of_states_mass_mₑ": 4.0, "effective_density_of_valence_states_at_300_K_per_cm3": 2e+20, "valence_top_at": "near k = (0, 0.39, 0)", "distance_to_the_next_valence_band_eV": 0.17}, "ground_state": {"method": "r²SCAN", "program": "dft", "energy_above_hull_meV_per_atom": 47, "magnetic_order": "none"}, "notes_on_the_results": {"notes": ["The remaining notes are on the crystal's structure and ground state.", "The crystal's relaxation moved far from the starting structure.", "The crystal lies 47 meV per atom above another structure of this formula, one from the Materials Project in space group P4_332."]}, "run_times": {"this_property": ["r²SCAN single point with band energies, 5 runs (13 atoms, 64 k-points): from 8 s (bands at 112 k-points) to 11 s (bands at 261 k-points) on 16 vCPUs (AMD EPYC), summing to 48 s.", "r²SCAN single point with band energies (13 atoms, 64 k-points, bands at 1 k-point): 6 s on 4 vCPUs (AMD EPYC).", "BoltzTraP2, band interpolation and Boltzmann transport (13 atoms, 7 bands, 621 irreducible k-points): 13 s on 4 vCPUs (AMD EPYC).", "Together these used 14 vCPU-minutes."]}}